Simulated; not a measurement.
{"formula": "CePt2", "space_group": "Fd-3m", "property": "relaxed structure and ground state", "method": {"name": "optB88-vdW", "program": "VASP 6.6.1", "in_general": "The crystal is relaxed with density functional theory in VASP, a plane-wave PAW code, using optB88-vdW, a nonlocal van der Waals functional, with spin. DFT starts from a learned potential's guess (PET-MAD or PET-OMat) where that lies near the starting structure, and from the starting structure too where the guess goes far. A few collinear magnetic orders are tried wherever a moment survives, and the relaxation keeps the starting symmetry unless such an order lowers it. All this is at 0 K, for perfectly ordered crystals, without zero-point energy, spin–orbit coupling or a Hubbard U. VASP gives the energies, forces and stresses, and our own optimiser moves the atoms and the cell, with the stress corrected for the finite cutoff.", "caveats": ["A partly filled f shell can have several states, which VASP didn't search, so this one may not be the lowest. We haven't tested this functional against measurements on such crystals."]}, "notes": ["Ce's 4f electrons are in the valence. Functionals often place such levels poorly, and we haven't tested optB88-vdW on them.", "A partly filled f shell can have several states, which VASP didn't search, so this one may not be the lowest. We haven't tested this functional against measurements on such crystals."], "structure": {"origin_choice": 2, "cell": {"a": 7.777}, "sites": [["Ce", "8a", 0.125, 0.125, 0.125], ["Pt", "16d", 0.5, 0.5, 0.5]], "relaxed_in": "optB88-vdW", "starting_structure": "a calculated one from the Materials Project", "before_relaxation": {"space_group": "Fd-3m", "origin_choice": 2, "cell": {"a": 7.762}, "sites": [["Ce", "8a", 0.125, 0.125, 0.125], ["Pt", "16d", 0.5, 0.5, 0.5]]}}, "values": {"volume_Å3_per_atom": 19.6, "density_g_per_cm3": 14.98, "formation_energy_eV_per_atom": -1.027, "band_gap_eV": 0.0, "magnetic_order": "antiferromagnetic", "net_spin_moment_μB_per_formula_unit": 0.0, "largest_atomic_spin_moment_μB": 0.78}, "notes_on_the_results": {"notes": ["Relaxed CePt₂: space group Fd-3m, 6 atoms in the primitive cell, 19.60 Å³ per atom, 14.98 g/cm³", "Neighbours: Ce has 12 Pt at 3.22 Å and 4 Ce at 3.37 Å. Pt has 6 Pt at 2.75 Å and 6 Ce at 3.22 Å [icosahedron].", "Formation energy: −1.027 eV per atom, from fcc Ce (space group Fm-3m) and fcc Pt (space group Fm-3m).", "Magnetism: antiferromagnetic, with no net moment. Spins are opposed in 2/3 of the Ce–Ce pairs at 5.50 Å and in none at 7.78 Å. The spins form alternating (100) layers, 3.9 Å apart. The moments within atomic spheres, whose radii are about 0.4 of each atom's shortest bond and so grow with it, are Ce ±0.78 and 0.00 μB.", "This is the lowest state found from seven collinear starts. On the structure relaxed from parallel spins, rougher runs with fewer k-points give the states these energies in meV per magnetic atom, by the share of Ce–Ce pairs that are opposed: this order (2/3 at 5.49 Å), −34; no moments, 0. With each relaxed and with the full k-points, this state lies 40 meV per magnetic atom below the state without moments. The atoms that count as magnetic here are half of the Ce.", "Band gap (optB88-vdW): none, so it is a metal. The density of states at the Fermi level, averaged over about 0.1 eV, is 2.37 per eV per atom."]}, "run_times": {"this_calculation": ["VASP, optB88-vdW single point, 11 runs: from 2.4 min (6 atoms, 4×4×4 k-mesh, spin-polarised, light settings) to 46 min (12 atoms, 216 k-points, spin-polarised) on 16 vCPUs, summing to 2.0 h.", "The learned potential PET-OMat, finite-difference Hessian to precondition DFT's relaxation, 4 runs: from 8 s (6 atoms) to 15 s (12 atoms) on 4 vCPUs, summing to 44 s.", "VASP, optB88-vdW relaxation, 4 runs (3 steps): from 3.7 min (6 atoms, 6×6×6 k-mesh) to 69 min (12 atoms, 96 k-points, spin-polarised) on 16 vCPUs, summing to 92 min.", "VASP, optB88-vdW single point with band energies (12 atoms, 216 k-points, bands at 78 k-points, spin-polarised): 1.7 h on 16 vCPUs (AMD EPYC).", "Together these used 84 vCPU-hours."]}}